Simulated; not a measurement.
{"formula": "InSe", "space_group": "R3m", "property": "a structure, formation energy and energy above competing phases from up to four learned potentials", "method": {"name": "a look by learned potentials, starting from the crystal as relaxed in r²SCAN+rVV10", "program": "UPET 0.3.1; MACE 0.3.16; ASE 3.30", "run_in": "the learned potential PET-MAD", "as_run": ["Learned potentials relaxed the crystal again, with its symmetry kept, so the structure and all values here come from their relaxations and not from DFT's. They give no moments and no gap. This is PET-MAD's structure."], "in_general": "Up to four learned potentials, and not DFT, relax the crystal, its elements and its likeliest competing phases: PET-MAD 1.6 and PET-OMATPES, which learned r²SCAN, and PET-OMat and MACE-MPA-0, which learned PBE. The first that suits it gives the values. None has dispersion or tells magnetic orders apart. For nine in ten dense, nonmagnetic crystals, volume was within 1% of r²SCAN's, and energy above competing phases within 25 meV per atom. ASE relaxes each structure, and our own scripts compare their energies. A gas is taken as a solid, with a fixed correction to r²SCAN's gas in the potentials that learned that functional.", "caveats": ["This crystal's bonds form no network in three dimensions. If its parts are held together only weakly, the volume can be far off, since the energy then changes little with the gaps between them and no potential has dispersion."]}, "notes": ["potential | learned from | space group | volume (Å³ per atom) | formation energy (eV per atom) | height above the lowest mixture (meV per atom) | height above the formula's lowest other listed structure (meV per atom)", "This crystal's bonds form no network in three dimensions. If its parts are held together only weakly, the volume can be far off, since the energy then changes little with the gaps between them and no potential has dispersion.", "Fixed settings of the potentials' relaxations of a crystal and its competing phases, unless a run says otherwise: BFGS moves the atoms and the cell together, in steps of up to 0.15 Å, until the forces are under 0.003 eV/Å or ten energies in a row lie within 0.04 meV per atom. It stops after 300 steps, or fewer in a cell of over 20 atoms, and has then settled only if its energy moved by under 2 meV per atom in the last fifth of those steps."], "structure": {"cell": {"a": 4.019, "c": 25.252}, "sites": [["In", "3a", 0, 0, 0], ["In", "3a", 0, 0, 0.1103], ["Se", "3a", 0, 0, 0.2832], ["Se", "3a", 0, 0, 0.4938]], "relaxed_in": "r²SCAN+rVV10", "starting_structure": "a calculated one from the Materials Project"}, "values": {"volume_in_a_learned_potential_at_its_own_relaxed_structure_in_Å³_per_atom": 30.2, "formation_energy_in_a_learned_potential_at_its_own_relaxed_structures_in_eV_per_atom": -0.681, "energy_above_competing_phases_in_a_learned_potential_at_its_own_relaxed_structures_in_meV_per_atom": -61}, "notes_on_the_results": {"notes": ["Learned potentials relaxed the crystal again, with its symmetry kept, so the structure and all values here come from their relaxations and not from DFT's. They give no moments and no gap. This is PET-MAD's structure.", "Relaxed InSe: space group R3m, 4 atoms in the primitive cell, 30.20 Å³ per atom, 5.33 g/cm³", "{\"group\": \"R3m\", \"cell\": {\"a\": 4.037, \"c\": 25.679}, \"sites\": [[\"In\", \"3a\", 0, 0, 0], [\"In\", \"3a\", 0, 0, 0.1092], [\"Se\", \"3a\", 0, 0, 0.284], [\"Se\", \"3a\", 0, 0, 0.4919]]}", "Neighbours: In1 has 3 Se at 2.65 Å and 1 In at 2.81 Å [InSe₃, with angles of 99°]. In2 has 3 Se at 2.65 Å and 1 In at 2.81 Å [InSe₃, with angles of 99°]. Se1 has 3 In at 2.65 Å. Se2 has 3 In at 2.65 Å.", "The strongest bonds, judged by their lengths, form layers, and the shortest contact between those is Se–Se at 3.98 Å.", "PET-MAD | r²SCAN | R3m | 30.20 | −0.681 | −61 | 2", "PET-OMATPES | r²SCAN | R3m | 30.98 | −0.684 | −69 | 0", "PET-OMat | PBE | R3m | 32.95 | −0.530 | −52 | 1", "MACE-MPA-0 | PBE | R3m | 33.38 | −0.536 | −59 | 1", "Each potential's energies are on its own scale. It relaxed the elements too, and the listed phases that were likeliest to compete: 12 compounds of other formulas and 3 other structures of this formula. In PET-MAD the energy above these competing phases is −61 meV per atom, which is the height above the mixture. The crystal lies within 5 meV per atom of the lowest other listed structure in that potential, which counts as a tie.", "In each potential, the lowest mixture is 55% In₄Se₃ (from the Materials Project, space group Pnnm) and 45% In₇Se₁₀ (structure by analogy, space group R32), by atoms. In PET-MAD, PET-OMat and MACE-MPA-0, the formula's lowest other listed structure is InSe (from the Materials Project, space group P6_3/mmc). In PET-OMATPES, it is InSe (from the Materials Project, space group P-6m2).", "Relaxing the crystal took 12 steps in PET-MAD, 12 steps in PET-OMATPES (from PET-MAD's result), 18 steps in PET-OMat and 15 steps in MACE-MPA-0."]}, "run_times": {"this_calculation": ["The learned potentials MACE-MPA-0, PET-MAD, PET-OMat and PET-OMATPES, relaxation in each, 20 runs: from 14 s (4 atoms) to 45 s (28 atoms) on 4 vCPUs, summing to 10 min."]}}